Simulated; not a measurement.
{"formula": "Sr2IrAl", "space_group": "R3m", "property": "plasma frequency and Fermi velocity", "method": {"name": "r²SCAN+rVV10", "program": "The DFT code and BoltzTraP2 26.3.1", "known_error": "In our tests on 28 metals, its plasma frequencies missed the measured ones by 13% in the median and were mostly too high, most of all in the magnets Fe and FeSn, at 1.7 and 2.6 times the measured."}, "notes": ["BoltzTraP2 interpolated the bands from 1250 irreducible k-points. The sums over the Fermi surface are at 300 K, without spin–orbit coupling. The plasma frequency is Drude's, unscreened. All electrons are taken to have one mean free path λ, which isn't calculated. Correlations that make electrons heavier are left out."], "structure": {"cell": {"a": 4.265, "c": 24.862}, "sites": [["Sr", "3a", 0, 0, 0], ["Sr", "3a", 0, 0, 0.1732], ["Ir", "3a", 0, 0, 0.4197], ["Al", "3a", 0, 0, 0.7533]], "relaxed_in": "r²SCAN+rVV10", "starting_structure": "a calculated one from the Alexandria database"}, "values": {"plasma_frequency_eV": 3.36, "rms_fermi_velocity_1e5_m_per_s": 4.82, "resistivity_times_mean_free_path_1e-16_ohm_m2": 21.9, "lowest_plasma_frequency_eV": 2.86, "highest_plasma_frequency_eV": 3.59, "resistivity_times_mean_free_path_along_best_axis_1e-16_ohm_m2": 20.1, "resistivity_times_mean_free_path_along_worst_axis_1e-16_ohm_m2": 26.8}, "ground_state": {"method": "r²SCAN+rVV10", "program": "dft", "energy_above_hull_meV_per_atom": 58, "magnetic_order": "none"}, "notes_on_the_results": {"notes": ["The plasma frequency is 3.59 eV in the ab plane and 2.86 along c, with a root mean square of 3.36. On their own k-mesh, these sums have 0.61 states per eV and atom at the Fermi level.", "The resistivity times λ is 20.1 × 10⁻¹⁶ Ω m² in the ab plane and 26.8 along c, with a harmonic mean of 21.9."]}, "run_times": {"this_property": ["r²SCAN+rVV10 single point with band energies, 6 runs (4 atoms, 392 k-points): from 15 s (bands at 169 k-points) to 55 s (bands at 1,250 k-points) on 4 vCPUs, summing to 2.9 min.", "r²SCAN+rVV10 single point with band energies (4 atoms, 392 k-points, bands at 320 k-points): 28 s on 16 vCPUs (AMD EPYC 7R43).", "BoltzTraP2, band interpolation and Boltzmann transport, 4 runs (4 atoms, 3 bands): from 4 s (66 irreducible k-points) to 9 s (1,250 irreducible k-points) on 4 vCPUs (Intel Xeon), summing to 22 s.", "Together these used 20 vCPU-minutes."]}}